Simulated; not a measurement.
{"formula": "La2BiNiO6", "space_group": "P2_1/c", "property": "magnetic moments under pressure", "method": {"name": "r²SCAN+U (U = 2.4 eV on Ni), from cells of slightly less and more volume with the shape and atoms relaxed, at 0 K", "program": "dft", "known_error": "In our tests of r²SCAN on three strongly magnetic metals, the net moment's fall with pressure was within 12% of the measured one in two of them, but three times too small in YFe₂, and in 29 crystals whose d ln m/d ln V was 1 or more, another meta-GGA found no magnetic order in half, and typically differed by a factor of two in the rest."}, "notes": ["The values leave out spin–orbit coupling.", "The remaining notes are on the crystal's structure and ground state.", "r²SCAN+U can choose the wrong magnetic order, or give one to a crystal that really has none."], "caution": "The crystal's structure or ground state is in some doubt; see the notes after the results.", "values": {"log_moment_slope_with_log_volume": 0.49, "hydrostatic_bulk_modulus_GPa": 142}, "structure": {"cell": {"a": 5.712, "b": 5.952, "c": 9.93, "beta": 124.21}, "sites": [["La", "4e", 0.2681, 0.0572, 0.7509], ["Bi", "2a", 0, 0, 0], ["Ni", "2d", 0.5, 0, 0.5], ["O", "4e", 0.1491, 0.0422, 0.2607], ["O", "4e", 0.2635, 0.6916, 0.0576], ["O", "4e", 0.3724, 0.2067, 0.0591]], "relaxed_in": "r²SCAN+U (U = 2.4 eV on Ni)", "starting_structure": "a calculated one from the Alexandria database"}, "ground_state": {"method": "r²SCAN+U", "program": "dft", "energy_above_hull_meV_per_atom": 100, "magnetic_order": "ferromagnetic"}, "notes_on_the_results": {"notes": ["With 2% less and more volume (steps of 0.02 in ln V), and the shape and atoms relaxed, in the same magnetic order, the pressure changes by +2.97 and −2.70 GPa, which is a bulk modulus of 142 GPa. Each 1% of volume changes a by 0.30%, b by 0.30% and c by 0.36%, and the angles too.", "The integral of the spin density's size, which is 0.25 μB per atom, changes by −0.98% when squeezed and by +0.97% when stretched, so d ln m/d ln V is 0.49. The net moment changes by +0.002 and −0.002 μB per formula unit.", "The remaining notes are on the crystal's structure and ground state.", "The crystal comes out as a metal with its U, which suits insulators: a U favours moments, and an order of charges or orbitals that would open a gap can be missed."]}, "run_times": {"this_property": ["r²SCAN+U relaxation in a fixed cell, 9 runs (20 atoms, 336 k-points, spin-polarised): from 50 s (1 step) to 2.0 min (4 steps) on 16 vCPUs (AMD EPYC), summing to 13 min."]}}